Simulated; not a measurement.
{"formula": "RbPbO2", "space_group": "P-1", "property": "Bader charges", "method": {"name": "r²SCAN, with Bader's analysis of the density", "program": "our DFT code", "known_error": "In our tests on over 100 crystals, our DFT code's and VASP's mean charges of an element differed by 0.01 e in the median, and by about 0.3 e at most, in perchlorates, where our DFT code's match a calculation with all the electrons."}, "notes": ["Sites are numbered by element in the order of the structure's list, and are given only where an element's atoms differ by 0.05 e or more.", "A Bader charge is not an oxidation state: in a salt it's usually smaller, and in an alloy it also counts how the atoms share the space.", "Our own script averages the atoms' charges, and gives any maximum of the density on a bond between two like atoms of a non-metal or metalloid to those atoms.", "The values leave out spin–orbit coupling.", "The remaining notes are on the crystal's structure and ground state.", "The gap in r²SCAN is typically 20 to 30% too narrow, by our tests."], "values": {"mean_charges_e": {"Rb": 0.84, "Pb": 1.57, "O": -1.2}, "charges_of_unlike_sites_e": {"Pb1": 1.15, "Pb2": 1.99}, "mean_basin_volumes_Å3": {"Rb": 24.9, "Pb": 21.8, "O": 16.0}}, "structure": {"cell": {"a": 6.79, "b": 7.056, "c": 7.765, "alpha": 116.3, "beta": 96.05, "gamma": 103.57}, "sites": [["Rb", "2i", 0.027, 0.2406, 0.2446], ["Rb", "2i", 0.4591, 0.7458, 0.4905], ["Pb", "2i", 0.086, 0.2842, 0.7648], ["Pb", "2i", 0.4925, 0.7612, 0.9994], ["O", "2i", 0.284, 0.5362, 0.7091], ["O", "2i", 0.294, 0.0809, 0.7167], ["O", "2i", 0.2979, 0.4779, 0.0612], ["O", "2i", 0.3248, 0.0103, 0.0923]], "relaxed_in": "r²SCAN", "starting_structure": "a calculated one from the Alexandria database"}, "ground_state": {"method": "r²SCAN", "program": "our DFT code", "energy_above_hull_meV_per_atom": 0, "magnetic_order": "none"}, "run_times": {"this_property": ["Our DFT code, r²SCAN single point with Bader charges (16 atoms, 150 k-points): 27 s on 16 vCPUs (Intel Xeon)."]}}